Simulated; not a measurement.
{"material": "amorphous Al₇₅Si₁₆Y₉ oxynitride with 39% N", "family": "silicate glasses and oxynitrides", "design": {"base": "Al", "second": "Si", "second_percent": 16, "third": "Y", "third_percent": 9, "fourth": null, "fourth_percent": 0, "nitrogen": 39}, "nominal_atomic_percent": {"Al": 32.3, "N": 22.21, "O": 34.73, "Si": 6.89, "Y": 3.88}, "method": "One cell of this glass, which learned potentials quenched from the melt and DFT then relaxed. One cell's values scatter about the glass's. Springs kept the hot anions from pairing. So fast a quench leaves more disorder than a real glass has, and the composition may really crystallise or unmix. VASP then calculated the cells in r²SCAN+rVV10 at one k-point, without spin. A cell counts as relaxed if no force is over 0.15 eV/Å. A learned potential proposes how the ions follow a strain or a field, and directions in which it slides are pinned. That can leave one cell's modulus a fifth too high. The moduli are Voigt's averages, an upper bound. Neighbours are counted within 1.32 times the cation's usual distance to its three nearest anions, and their means are over the cations. The mean bond length averages each kind of bond's median. The formation energy is from the elements' crystals and molecules, whose runs had their own cutoff and k-meshes, with no correction. The electrons' responses are plain r²SCAN's. The spectrum is of independent electrons on a finer mesh, with the empty bands raised by HSE06's shift. Tauc's line is fitted where α is 30,000 to 200,000 per cm, and no gap is given where it ends well below the cells' lowest transitions. The index is at 633 nm, from ε∞ in a finite field, with that spectrum's dispersion.", "check_against_measurements": {"summary": "Against measurements on dense films and bulk glasses of oxides and oxynitrides, this method's mean error, and its root-mean-square error in a change, were: density 1% low and 5% (45 cases); Young's modulus 18% low and 21% (29 cases); index 1% high and 3% (34 cases); dielectric constant κ 3% low and 37% (76 cases); Tauc gap 13% low and 23% (31 cases, and 1 with no value). Over amorphous materials of all sorts, they were 1% high and 2% for 50 bond lengths, and 1% high and 13% for 53 coordination numbers. No formation energy or thermal conductivity was compared.", "properties": {"density": {"bar": "met", "least_change_taken_as_resolved": "12%"}, "Young's modulus": {"bar": "missed, with an error in a change of 21% (23% among films), against a bar of 11% and 64% for predicting no change", "least_change_taken_as_resolved": "26%"}, "refractive index": {"bar": "missed, with an error in a change of 4.1% among films, against a bar of 3.5% and 19% for predicting no change", "least_change_taken_as_resolved": "7%"}, "dielectric constant κ": {"bar": "missed, with an error in a change of 37% (45% among films), against a bar of 15% and 90% for predicting no change", "least_change_taken_as_resolved": "45%"}, "Tauc gap": {"bar": "missed, with an error in a change of 23%, against a bar of 9% and 39% for predicting no change", "least_change_taken_as_resolved": "26%"}, "mean bond length": {"bar": "missed, with an error in a change of 2.7% among films, against a bar of 2% and 22% for predicting no change", "least_change_taken_as_resolved": "4%"}, "mean coordination number": {"bar": "missed, with an error in a change of 13% (15% among films), against a bar of 10% and 69% for predicting no change", "least_change_taken_as_resolved": "17%"}}}, "atoms_in_the_cell": {"Al": 33, "N": 23, "O": 35, "Si": 7, "Y": 4}, "density_g_per_cm3": 3.244, "youngs_modulus_gpa": 168.457, "mean_coordination": 4.318, "mean_bond_length_angstrom": 1.884, "formation_energy_ev_per_atom": -2.441, "static_dielectric_constant": 9.967, "refractive_index": 1.86, "tauc_gap_ev": 4.351, "bulk_modulus_gpa": 128.95, "shear_modulus_gpa": 65.687, "electronic_dielectric_constant": 3.373, "hse06_gap_between_levels_at_gamma_ev": 4.026, "failures": [], "structure_from_the_learned_potential": {"cubic_cell_side_angstrom": 10.606, "positions_angstrom": {"Al": [[2.588, 5.037, 10.466], [7.844, 8.284, 6.898], [7.46, 5.987, 4.718], [6.945, 7.014, 1.228], [3.54, 0.249, 9.444], [3.004, 3.637, 2.991], [10.244, 9.876, 5.859], [1.844, 7.981, 6.443], [9.166, 1.576, 8.807], [8.7, 4.788, 9.353], [9.273, 0.653, 3.444], [9.673, 2.978, 1.103], [2.372, 0.472, 6.715], [1.034, 2.025, 4.663], [4.702, 4.493, 5.265], [3.699, 0.742, 3.81], [4.807, 9.309, 5.825], [10.605, 9.109, 1.231], [10.535, 6.066, 1.034], [0.155, 4.649, 3.608], [5.203, 1.618, 7.373], [4.417, 5.688, 1.696], [2.828, 6.297, 4.506], [5.316, 5.562, 9.731], [8.249, 0.443, 1.165], [6.698, 9.679, 9.943], [9.691, 6.345, 7.051], [2.105, 0.934, 1.648], [5.214, 0.501, 1.165], [0.736, 9.813, 8.907], [9.181, 3.465, 6.044], [4.168, 2.952, 0.256], [6.999, 2.281, 10.125]], "N": [[7.767, 0.6, 4.48], [2.313, 1.914, 3.328], [3.682, 7.797, 6.159], [0.377, 1.099, 9.012], [3.354, 4.186, 1.338], [8.447, 2.001, 6.958], [3.565, 1.157, 7.895], [7.038, 6.774, 3.118], [4.977, 10.079, 10.266], [2.877, 1.559, 0.014], [5.748, 2.267, 0.911], [4.111, 6.654, 3.261], [5.647, 9.096, 4.2], [9.176, 6.145, 10.5], [8.775, 3.065, 10.054], [7.835, 0.555, 9.979], [7.47, 8.173, 10.475], [1.144, 9.668, 6.942], [8.674, 1.959, 2.22], [9.161, 4.662, 7.465], [10.261, 8.825, 10.074], [5.87, 5.796, 5.785], [8.652, 9.888, 6.781]], "O": [[3.909, 6.423, 0.048], [1.533, 7.533, 4.566], [4.905, 3.133, 6.421], [1.469, 6.248, 0.352], [1.885, 4.894, 3.619], [10.446, 3.339, 4.737], [0.63, 2.097, 0.944], [3.478, 10.536, 5.36], [9.4, 10.073, 2.081], [4.673, 3.795, 3.675], [3.794, 0.045, 2.156], [5.399, 1.201, 3.823], [0.006, 7.536, 2.215], [1.761, 2.071, 6.213], [1.515, 9.868, 1.557], [6.15, 2.413, 8.599], [4.797, 6.251, 8.202], [1.56, 3.679, 9.478], [10.241, 4.495, 1.926], [8.391, 6.953, 5.892], [9.989, 6.06, 4.208], [2.407, 9.501, 9.488], [4.098, 4.134, 9.471], [9.937, 8.782, 4.519], [3.121, 5.024, 5.814], [6.013, 5.491, 0.88], [5.417, 8.079, 1.626], [6.054, 8.303, 6.953], [8.789, 7.482, 8.198], [10.573, 0.636, 4.642], [6.933, 5.054, 9.149], [7.828, 4.142, 4.896], [6.095, 0.343, 6.542], [0.748, 6.779, 7.04], [6.713, 10.503, 2.051]], "Si": [[8.985, 7.72, 9.833], [6.439, 10.491, 3.711], [0.018, 7.513, 3.892], [5.029, 6.932, 6.791], [5.535, 7.65, 3.233], [7.76, 0.598, 6.23], [1.31, 2.114, 10.013]], "Y": [[6.741, 2.865, 3.123], [2.832, 3.546, 7.513], [3.338, 8.498, 0.677], [6.809, 4.148, 7.27]]}}, "structure_relaxed_by_dft": {"cubic_cell_side_angstrom": 10.596, "positions_angstrom": {"Al": [[2.603, 5.038, 10.45], [7.869, 8.28, 6.885], [7.439, 6.006, 4.693], [6.886, 7.073, 1.273], [3.554, 0.229, 9.414], [2.985, 3.601, 2.968], [10.239, 9.877, 5.858], [1.857, 7.974, 6.465], [9.168, 1.544, 8.784], [8.759, 4.718, 9.348], [9.249, 0.65, 3.443], [9.681, 2.96, 1.103], [2.364, 0.472, 6.707], [1.01, 2.024, 4.66], [4.683, 4.513, 5.243], [3.687, 0.718, 3.797], [4.827, 9.381, 5.9], [10.58, 9.109, 1.241], [10.573, 6.067, 1.032], [0.103, 4.616, 3.601], [5.203, 1.653, 7.346], [4.399, 5.68, 1.711], [2.749, 6.215, 4.429], [5.372, 5.513, 9.778], [8.232, 0.463, 1.156], [6.711, 9.641, 9.918], [9.678, 6.326, 7.053], [2.104, 0.92, 1.634], [5.22, 0.485, 1.14], [0.739, 9.799, 8.898], [9.095, 3.457, 6.036], [4.156, 2.937, 0.228], [7.006, 2.318, 10.079]], "N": [[7.749, 0.58, 4.482], [2.294, 1.897, 3.317], [3.702, 7.891, 6.342], [0.394, 1.088, 8.988], [3.352, 4.174, 1.323], [8.433, 1.987, 6.953], [3.569, 1.16, 7.877], [7.007, 6.84, 3.136], [4.988, 10.051, 10.232], [2.875, 1.548, 10.591], [5.746, 2.266, 0.882], [4.052, 6.671, 3.245], [5.58, 9.121, 4.219], [9.298, 6.105, 10.402], [8.83, 3.006, 10.045], [7.827, 0.547, 9.958], [7.484, 8.12, 10.468], [1.137, 9.658, 6.943], [8.665, 1.97, 2.228], [9.121, 4.649, 7.46], [10.257, 8.818, 10.071], [5.822, 5.858, 5.694], [8.651, 9.887, 6.788]], "O": [[3.955, 6.408, 0.001], [1.54, 7.509, 4.572], [4.893, 3.169, 6.405], [1.555, 6.291, 0.43], [1.843, 4.841, 3.592], [10.385, 3.32, 4.737], [0.643, 2.075, 0.948], [3.454, 10.54, 5.354], [9.374, 10.073, 2.077], [4.643, 3.813, 3.655], [3.792, 0.07, 2.132], [5.377, 1.222, 3.816], [10.594, 7.531, 2.22], [1.755, 2.078, 6.203], [1.511, 9.849, 1.563], [6.149, 2.431, 8.562], [5.096, 6.117, 8.145], [1.545, 3.696, 9.488], [10.24, 4.49, 1.906], [8.373, 6.921, 5.896], [9.97, 6.045, 4.202], [2.411, 9.482, 9.472], [4.087, 4.133, 9.446], [9.923, 8.765, 4.534], [3.101, 5.06, 5.799], [6.013, 5.5, 0.952], [5.374, 8.103, 1.644], [6.098, 8.317, 6.962], [8.797, 7.479, 8.182], [10.552, 0.631, 4.638], [6.975, 4.871, 9.318], [7.771, 4.155, 4.879], [6.064, 0.34, 6.525], [0.747, 6.759, 7.022], [6.702, 10.504, 2.054]], "Si": [[9.011, 7.68, 9.819], [6.409, 10.491, 3.715], [0.012, 7.5, 3.897], [5.061, 6.965, 6.785], [5.478, 7.675, 3.262], [7.752, 0.594, 6.226], [1.308, 2.106, 9.996]], "Y": [[6.702, 2.886, 3.079], [2.8, 3.543, 7.49], [3.301, 8.462, 0.671], [6.72, 4.303, 7.312]]}}, "run_times": ["melt and quench on the learned potential PET-MAD-S 1.6 (with VASP's single points, to correct its pressure), 6 runs (100 to 102 atoms): 2,641 to 2,952 s each on 4 vCPUs (Intel Xeon).", "r²SCAN+rVV10 relaxation in VASP, 6 runs (100 to 102 atoms): 258 to 448 s each on 16 vCPUs (AMD EPYC, Intel Xeon).", "r²SCAN response to a field in VASP, 4 runs (100 to 102 atoms): 527 to 1,094 s each on 16 vCPUs (AMD EPYC, Intel Xeon).", "r²SCAN+rVV10 force constants in VASP, 4 runs (100 to 102 atoms): 443 to 618 s each on 16 vCPUs (AMD EPYC).", "r²SCAN+rVV10 elastic constants in VASP, 6 runs (100 to 102 atoms): 582 to 890 s each on 16 vCPUs (AMD EPYC, Intel Xeon).", "HSE06 levels in VASP, 4 runs (100 to 102 atoms): 119 to 194 s each on 16 vCPUs (AMD EPYC).", "r²SCAN optical spectrum in VASP, 4 runs (100 to 102 atoms): 435 to 750 s each on 16 vCPUs (AMD EPYC, Intel Xeon)."]}